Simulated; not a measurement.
{"formula": "C12H12N4O3", "space_group": "P-1", "property": "refractive index and optical absorption", "method": {"name": "r²SCAN+rVV10 by independent particles, moved to HSE06's gap, without excitons, local fields, phonons or spin–orbit coupling", "program": "dft", "known_error": "In our tests on three crystals of molecules or rare-gas atoms the refractive index was 6 to 9% too high, partly because their relaxed cells are denser than the measured ones."}, "notes": ["Local fields, which are strong in a molecule or a molecular ion, would lower the index most along its bonds, and can halve the birefringence, though they hardly changed a carbonate's.", "The onsets rest on HSE06's gap, which is too narrow in such crystals, and leave out excitons, which lower a real edge and so take back much of that error, or reverse it. In our two tests, that gap lay 0.3 and 0.4 eV above the measured edge of absorption.", "Coordinates of k are in the reciprocal axes of the conventional cell.", "The remaining notes are on the crystal's structure and ground state.", "In a crystal of molecules, the gap in r²SCAN+rVV10 was typically 35 to 45% narrower than by G₀W₀ in our tests."], "values": {"refractive_index_at_long_wavelengths": 1.89, "electronic_permittivity": 3.58, "refractive_index_at_589_nm": 2.0, "refractive_index_at_589_nm_by_polarisation": {"at 31° from a": 1.54, "at 38° from b": 1.99, "at 50° from c": 2.39}, "birefringence_at_long_wavelengths": 0.661, "birefringence_at_589_nm": 0.842, "abbe_number": 8.8, "onset_of_direct_absorption_at_1_per_μm_eV": 3.0, "onset_above_band_gap_eV": 0.15, "onset_of_direct_absorption_at_10_per_μm_eV": 3.28, "direct_absorption_at_589_nm_per_μm": 0, "efficiency_of_an_ideal_solar_cell_0.5_μm_thick_by_direct_absorption_percent": 4.4}, "structure": {"cell": {"a": 7.827, "b": 8.112, "c": 9.012, "alpha": 95.66, "beta": 100.22, "gamma": 100.52}, "sites": [["C", "2i", 0.0087, 0.0096, 0.196], ["C", "2i", 0.0104, 0.7158, 0.7538], ["C", "2i", 0.0829, 0.292, 0.394], ["C", "2i", 0.0676, 0.5611, 0.8037], ["C", "2i", 0.1029, 0.0169, 0.3438], ["C", "2i", 0.341, 0.4846, 0.1279], ["C", "2i", 0.3864, 0.1875, 0.131], ["C", "2i", 0.385, 0.7114, 0.5865], ["C", "2i", 0.4214, 0.3562, 0.1981], ["C", "2i", 0.421, 0.8793, 0.6522], ["C", "2i", 0.465, 0.07, 0.2056], ["C", "2i", 0.4628, 0.5935, 0.6604], ["H", "2i", 0.0173, 0.1058, 0.8833], ["H", "2i", 0.1094, 0.4064, 0.4745], ["H", "2i", 0.1475, 0.906, 0.381], ["H", "2i", 0.2216, 0.7079, 0.9989], ["H", "2i", 0.2559, 0.2998, 0.8097], ["H", "2i", 0.243, 0.2015, 0.6449], ["H", "2i", 0.2987, 0.1456, 0.0214], ["H", "2i", 0.2955, 0.6728, 0.4767], ["H", "2i", 0.365, 0.6085, 0.1958], ["H", "2i", 0.3637, 0.9731, 0.5941], ["H", "2i", 0.4352, 0.4622, 0.6106], ["H", "2i", 0.4758, 0.1484, 0.8159], ["O", "2i", 0.0149, 0.4217, 0.7255], ["O", "2i", 0.3121, 0.227, 0.7498], ["O", "2i", 0.4259, 0.9068, 0.1406], ["N", "2i", 0.0492, 0.8576, 0.8528], ["N", "2i", 0.1385, 0.1574, 0.4432], ["N", "2i", 0.1798, 0.588, 0.9408], ["N", "2i", 0.2448, 0.4555, 0.9928]], "relaxed_in": "r²SCAN+rVV10", "starting_structure": "a measured one from the Crystallography Open Database"}, "ground_state": {"method": "r²SCAN+rVV10", "program": "dft", "energy_above_hull_meV_per_atom": 246, "magnetic_order": "none"}, "notes_on_the_results": {"notes": ["Every transition is moved up by 0.78 eV, which makes the least direct gap 2.91 eV, as in HSE06. The band gap in HSE06 is 2.86 eV, and without phonons nothing is absorbed between the two.", "The transition across r²SCAN+rVV10's least direct gap, at the zone-boundary point k = (0.5, −0.5, 0), is forbidden or nearly so: its Kane energy 2|p|²/m is under 0.01 eV. The first transition at that point whose mean Kane energy is 1 eV or more lies 0.85 eV higher.", "Some polarisation reaches 1 per μm at 2.98 eV, and at 3.33 eV all of them do, a spread of 0.35 eV. The first polarisation lies at 23° from c and the last at 31° from b, 63° apart.", "Up to 10 eV, the mean ε₂, smoothed by 0.1 eV, has 6 peaks, of which the lowest in energy and the most prominent are 3.9 at 3.7 eV, 2.2 at 4.8 eV, 3.7 at 5.5 eV and 2.2 at 6.7 eV.", "Sunlight (AM1.5G) offers 2.7 mA/cm² above the band gap of 2.86 eV, of which a film 500 nm thick on a mirror, with no reflection at its front, absorbs 1.9. With only the radiative loss of a perfect absorber with that gap, a film's efficiency would be 4.4%.", "The remaining notes are on the crystal's structure and ground state.", "Its volume ends 7% smaller than in the measured structure from which it began. The calculation leaves out thermal and zero-point expansion."]}, "run_times": {"this_property": ["HSE06 single point with band energies (62 atoms, 18 k-points, bands at 8 k-points): 30 s on 32 vCPUs (Intel Xeon).", "r²SCAN+rVV10 single point with independent-particle optics (62 atoms, 36 k-points, 238 bands, k·p interpolation between the k-points): 26 s on 16 vCPUs (AMD EPYC).", "r²SCAN+rVV10 single point with independent-particle optics (62 atoms, 36 k-points, 1 k-point for the optics, 79 empty bands): 18 s on 16 vCPUs (AMD EPYC).", "Together these used 28 vCPU-minutes."]}}